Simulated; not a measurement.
{"formula": "AgIn5S8", "space_group": "P-42m", "property": "lattice thermal conductivity", "of": {"temperature_K": 300}, "method": {"name": "the phonons' Boltzmann equation with three-phonon, four-phonon and isotope scattering, and wave-like tunnelling between branches, on forces from r²SCAN+rVV10", "program": "The DFT code, phono3py 4.13 and FourPhonon 1.3, with our own scripts for the force constants", "known_error": "In our test of r²SCAN near 300 K on 44 crystals that are bonded in three dimensions, it lay typically 13% above single crystals' measured values and 50% above polycrystals', and one in ten was off by a factor of 2."}, "notes": ["The crystal is taken as perfectly ordered, and any mixing of its elements on one kind of site, as in a solid solution, would usually lower the conductivity, and greatly if their masses differ widely.", "The conductivity is a mean over directions, for the perfect lattice as it is at 0 K, whether or not that survives to this temperature.", "The force constants were fitted to the forces in 100 randomly displaced supercells, with Born charges found by perturbation theory with r²SCAN.", "The strongest bonds set the cubic forces' share, which says little of a loosely held atom.", "The carriers' medians are weighted by the heat that each mode carries, and that of the free path needn't be the product of the other two. These medians follow whichever modes still carry the heat, so more scattering can raise them.", "The carriers' speed along a direction is only its part that way, and the figures that name no direction are of the mean.", "Branches are counted from the lowest at each wavevector.", "The phonons' mesh has 605 wavevectors, and a listed mode's share of the heat is that of all its equivalent wavevectors together. The modes nearest Γ also stand for the longer waves that the mesh misses, so their shares, and those of the lowest frequencies, depend on the mesh. The four-phonon rates are sampled at random, so the lifetime and share of a mode that is scattered mostly that way can be far off.", "Tunnelling between branches is in the conductivity, and is left out of the shares of the heat and of the medians.", "An element's sites are numbered in the order in which the structure lists them.", "Wavevectors q are in the reciprocal axes of the conventional cell.", "The remaining notes are on the crystal's structure and ground state.", "r²SCAN+rVV10 puts Cu's and Ag's filled d levels too high, so such a compound's gap is typically 0.6 to 1.1 eV too narrow, and can close."], "structure": {"cell": {"a": 5.57, "c": 11.335}, "sites": [["Ag", "1a", 0, 0, 0], ["In", "1b", 0.5, 0.5, 0.5], ["In", "4m", 0, 0.5, 0.2463], ["S", "4n", 0.2307, 0.2307, 0.3866], ["S", "4n", 0.271, 0.271, 0.8784]], "relaxed_in": "r²SCAN+rVV10", "starting_structure": "a calculated one from the Open Quantum Materials Database"}, "values": {"conductivity_W_per_m_K": 2.3, "conductivity_by_axis_W_per_m_K": {"a": 3.0, "b": 3.0, "c": 1.0}, "isotopically_pure_conductivity_W_per_m_K": 2.3, "conductivity_in_100_nm_grains_W_per_m_K": 1.6, "conductivity_by_axis_within_one_100_nm_grain_W_per_m_K": {"a": 2.1, "b": 2.1, "c": 0.51}, "frequency_below_which_heat_is_carried_in_100_nm_grains_cm-1": {"50%": 53, "90%": 96}, "percent_of_heat_by_the_lowest_three_branches_in_100_nm_grains": 39, "lattice_thermal_diffusivity_mm2_per_s": 1.5, "isochoric_heat_capacity_MJ_per_m3_K": 1.51, "heat_carriers": {"median_free_path_nm": 19, "median_speed_km_per_s": 1.6, "median_lifetime_ps": 12, "percent_of_heat_capacity_that_carries_half_the_heat": 1.3}, "heat_carriers_along_the_best_direction": {"median_speed_km_per_s": 1.3, "median_lifetime_ps": 9.5, "percent_of_heat_capacity_that_carries_half_the_heat": 1.4}, "heat_carriers_along_the_worst_direction": {"median_speed_km_per_s": 1.4, "median_lifetime_ps": 52, "percent_of_heat_capacity_that_carries_half_the_heat": 0.1}, "frequency_below_which_heat_is_carried_cm-1": {"50%": 32, "90%": 87}, "percent_of_heat_by_frequency_cm-1": {"0 to 20": 31, "20 to 40": 25, "40 to 60": 15, "60 to 80": 17, "80 to 100": 7, "100 to 120": 2, "over 120": 4}, "percent_of_heat_by_branch": {"1": 22, "2": 18, "3": 15, "4": 2, "5": 2, "6": 3, "7 to 42": 37}, "modes_that_carry_the_most_heat": [{"branch": 3, "at": "q = (1/11, 0, 0)", "equivalent_wavevectors": 4, "frequency_cm-1": 18, "speed_km_per_s": 3.2, "lifetime_ps": 84, "percent_of_heat": 5.6}, {"branch": 1, "at": "q = (1/11, 0, 0)", "equivalent_wavevectors": 4, "frequency_cm-1": 10, "speed_km_per_s": 2.0, "lifetime_ps": 160, "percent_of_heat": 4.2}, {"branch": 2, "at": "q = (1/11, 0, 0)", "equivalent_wavevectors": 4, "frequency_cm-1": 14, "speed_km_per_s": 2.4, "lifetime_ps": 100, "percent_of_heat": 3.7}, {"branch": 3, "at": "q = (1/11, 0, 1/5)", "equivalent_wavevectors": 8, "frequency_cm-1": 26, "speed_km_per_s": 2.9, "lifetime_ps": 37, "percent_of_heat": 3.4}, {"branch": 2, "at": "q = (1/11, 0, 1/5)", "equivalent_wavevectors": 8, "frequency_cm-1": 20, "speed_km_per_s": 2.4, "lifetime_ps": 45, "percent_of_heat": 2.9}, {"branch": 1, "at": "q = (1/11, 0, 1/5)", "equivalent_wavevectors": 8, "frequency_cm-1": 11, "speed_km_per_s": 1.4, "lifetime_ps": 100, "percent_of_heat": 2.4}, {"branch": 1, "at": "q = (2/11, 1/11, 1/5)", "equivalent_wavevectors": 16, "frequency_cm-1": 22, "speed_km_per_s": 1.9, "lifetime_ps": 31, "percent_of_heat": 1.9}, {"branch": 1, "at": "q = (2/11, 1/11, 0)", "equivalent_wavevectors": 8, "frequency_cm-1": 20, "speed_km_per_s": 2.5, "lifetime_ps": 31, "percent_of_heat": 1.7}], "heat_capacity_weighted_anharmonic_linewidth_percent_of_frequency": 2.4, "cubic_forces_at_classical_thermal_displacements_percent_of_harmonic": 20, "four_phonon_percent_of_heat_carrying_phonons_scattering": 21, "tunnelling_percent_of_conductivity": 6}, "measured": ["Measured on AgIn5S8 (alloy, Fd-3m): thermal conductivity 2.6 W/(m K) (300 K, absolute steady-state method)."], "ground_state": {"method": "r²SCAN+rVV10", "program": "dft", "energy_above_hull_meV_per_atom": 64, "magnetic_order": "none"}, "notes_on_the_results": {"notes": ["The conductivity would be 28% higher without four-phonon scattering, and unchanged in the relaxation-time approximation.", "Our own correction for the longest sound waves, which phono3py's mesh samples poorly, gives 12% of the conductivity.", "The grains' walls are taken to scatter every phonon. The conductivity in grains includes 0.14 W/(m K) of tunnelling, which was calculated again with the walls' scattering added to the modes' widths. The values by axis within one grain include tunnelling.", "Tunnelling isn't calculated again for the mean values without four-phonon scattering and with one isotope of each element, but is held at 0.13 W/(m K).", "By the fitted force constants, the lowest optical mode at Γ is 38 cm⁻¹, moving the atoms mostly perpendicular to c, with 66% of its kinetic energy on Ag, 18% on S (17% on S2) and 16% on In (12% on In2); and the lowest mode of the waves that double the cell, at Z, is 20 cm⁻¹, moving the atoms mostly perpendicular to c, with 68% of its kinetic energy on In (52% on In2 and 16% on In1) and 24% on S (17% on S1). Under 40 cm⁻¹ the fit can be off by tens of cm⁻¹, and can hide a weak instability. A mode can be low because its atoms are heavy, so these shares needn't show which atom is held most loosely.", "A separate calculation of its harmonic spectrum, by frozen waves, found no imaginary mode at its own wavevectors.", "The remaining notes are on the crystal's structure and ground state.", "The crystal lies 64 meV per atom above another structure of this formula, one from the Materials Project in space group F-43m."]}, "run_times": {"this_property": ["Drawing of randomly displaced supercells: 2 s on 4 vCPUs (Intel Xeon).", "r²SCAN+rVV10 single point, 104 runs: from 5 s (42 atoms, 6 k-points) to 77 s (70 atoms, 2×2×2 k-mesh) on 16 vCPUs, summing to 33 min.", "r²SCAN DFPT permittivity and Born charges with their ground state (14 atoms, 64 k-points, further k-points of its own for the field's response): 53 s on 16 vCPUs (Intel Xeon).", "phono3py and FourPhonon, phonon Boltzmann transport with three-phonon scattering and randomly sampled four-phonon processes, after a fit of force constants to given forces (14 atoms, 605 three-phonon q-points): 3.1 min on 16 vCPUs (AMD EPYC).", "Together these used 9.8 vCPU-hours."]}}